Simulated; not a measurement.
{"formula": "Ba6Te2Se3S", "space_group": "C2/m", "property": "surface energy and band edges", "of": {"face": "(1 0 0)", "termination": "Ba2TeSe, with Ba2SeS at 3.32 Å beneath it as cut"}, "method": {"name": "r²SCAN+rVV10 on a slab, with HSE06 for the band edges that are marked so", "program": "dft", "known_error": "In our tests on ten faces, ionisation energies were on average 0.4 eV off in HSE06 and 0.8 in r²SCAN, and up to 1.1 and 1.7 too low (MgO), and seven faces' affinities 0.3 and 0.4 eV off on average, and up to 0.9 and 1.2; the surface energy is untested."}, "notes": ["The band edges are the crystal's own, and leave out the face's states in the gap.", "The cut breaks 4.4 Ba–Se (3.41 Å) and 4.4 Ba–Te (3.45 Å) bonds per nm², for the two new faces together.", "The slab is bare and stoichiometric. A learned potential (PET-OMat) chose its cut and starting positions, from which r²SCAN+rVV10 relaxed it, with its middle held. A reconstruction may have been missed.", "The remaining notes are on the crystal's structure and ground state.", "The gap in r²SCAN+rVV10 is typically 20 to 30% too narrow, by our tests.", "With spin–orbit coupling a gap in r²SCAN+rVV10 is usually too narrow, so it needn't be nearer the real one than the gap without."], "structure": {"cell": {"a": 20.69, "b": 4.741, "c": 9.51, "beta": 103.29}, "sites": [["Ba", "4i", 0.1621, 0, 0.0928], ["Ba", "4i", 0.1635, 0, 0.5714], ["Ba", "4i", 0.4968, 0, 0.7406], ["Te", "4i", 0.3336, 0, 0.1673], ["Se", "2a", 0, 0, 0], ["Se", "4i", 0.3327, 0, 0.6639], ["S", "2c", 0, 0, 0.5]], "relaxed_in": "r²SCAN+rVV10", "starting_structure": "a calculated one from the Alexandria database", "slab": {"atoms": 36, "thickness_A": 30.2, "surface_cell": {"a": 4.74, "b": 9.51, "gamma": 90.0}}}, "values": {"surface_energy_J_per_m2": 0.38, "ionisation_energy_eV": 4.72, "electron_affinity_eV": 2.72, "ionisation_energy_hse06_eV": 4.95, "electron_affinity_hse06_eV": 2.5, "gap_at_face_eV": 1.84, "filled_surface_states_above_valence_top_eV": 0.16, "tensile_surface_stress_averaged_over_directions_N_per_m": 0.5, "outer_atoms_move_out_from_slab_middle_A": {"Ba": {"least": -0.13, "greatest": -0.01}, "Te": 0.11, "Se": -0.12}}, "ground_state": {"method": "r²SCAN+rVV10", "program": "dft", "energy_above_hull_meV_per_atom": 27, "magnetic_order": "none"}, "notes_on_the_results": {"notes": ["The values leave out spin–orbit coupling, which takes the crystal's gap from 2.01 to 1.82 eV, and can move both band edges."]}, "run_times": {"this_property": ["The learned potential PET-OMat, first guess at the structure, which DFT may not use (12 atoms): 15 s on 4 vCPUs (AMD EPYC).", "The learned potential PET-OMat, screening and relaxations of candidate slabs, 3 runs (at most 128 atoms): from 36 s (1 face) to 5.0 min (17 faces) on 16 vCPUs (AMD EPYC), summing to 6.5 min.", "r²SCAN+rVV10 relaxation in a fixed cell, 6 runs (cell with vacuum): from 16 s (24 atoms, 8 k-points, 4 steps) to 2.1 min (96 atoms, 4 k-points, 5 steps) on 16 vCPUs, summing to 6.3 min.", "r²SCAN+rVV10 single point, 8 runs (cell with vacuum): from 12 s (48 atoms, 2 k-points) to 66 s (96 atoms, 4 k-points) on 16 vCPUs (AMD EPYC), summing to 4.0 min.", "r²SCAN+rVV10 single point, 4 runs: from 18 s (12 atoms, 32 k-points) to 47 s (12 atoms, 44 k-points) on 4 vCPUs (Intel Xeon), summing to 2.0 min.", "r²SCAN+rVV10 single point with band energies, 3 runs (cell with vacuum): from 90 s (36 atoms, 15 k-points, bands at 18 k-points) to 7.5 min (96 atoms, 4 k-points, bands at 14 k-points) on 16 vCPUs (Intel Xeon), summing to 12 min.", "r²SCAN+rVV10 single point with band energies, 2 runs (12 atoms, bands at 1 k-point): 20 s (25 k-points) and 24 s (30 k-points) on 4 vCPUs (Intel Xeon).", "HSE06 single point with band energies (12 atoms, 30 k-points, bands at 2 k-points): 25 s on 16 vCPUs (AMD EPYC).", "HSE06 single point, 3 runs (cell with vacuum): from 35 s (24 atoms, 6 k-points) to 71 s (60 atoms, 1 k-point) on 16 vCPUs (AMD EPYC), summing to 2.7 min.", "Together these used 8.6 vCPU-hours.", "These runs were for 3 cuts of its faces together."]}}